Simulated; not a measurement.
{"material": "amorphous P₀.₈Sc₀.₂O₂.₃ on InP", "family": "amorphous insulators on silicon, germanium and other cubic channels", "design": {"channel": "InP", "host": "P", "guest": "Sc", "share": 0.2, "nitrogen": 0}, "what": "one cell of amorphous P₀.₈Sc₀.₂O₂.₃", "formula": "Sc7O78P27", "method": "Quenched from the melt with the learned potential PET-MAD, which also gave the vibrations, and relaxed with its cell in r²SCAN (our DFT code). The gap with vibrations is from one snapshot, so its difference from the gap at rest is noisy. A gap is at Γ. It passes over one filled level for every 20 anions, and up to as many empty ones that are spread over fewer than ten atoms. The optical permittivity is from r²SCAN in VASP.", "check_against_measurements": {"summary": "This method failed its check, against internal photoemission from one group on 12 channels and photoemission from seven groups on silicon. Between channels, a change in the insulator's conduction edge over the channel's valence edge was 0.68 eV off (root mean square), where 0.5 was allowed and predicting no change gives 0.70. A change of insulator was 0.69 eV off for electrons, against 0.64, and 0.87 for holes, against 0.92. Without silica, both were about twice as far off as predicting no change. Against internal photoemission, the conduction edges of insulators other than silica lay 0.5 eV too low on silicon, on average, and 0.5 eV too high on germanium. Barriers for holes were 0.7 eV too high on average, and Al₂O₃'s and HfO₂'s on silicon 0.9 to 2.3 eV too high. Nine of the alloy channels weren't compared, SiGe among them. The channel's gap, which the barrier for electrons subtracts, is unchecked, as are the density, the permittivity and the bonds.", "properties": {}}, "caveats": ["By our own rule, a cell is partly crystallised if its cations' strongest Bragg peak is over half a perfect crystal's. Glassy ones have 0.15 to 0.4 of it, and some lie between.", "The hybrid's gaps of these glasses can miss those of real films by about 2 eV either way. Silica's is 9.9 eV against a measured 8.9 (Afanas'ev and Stesmans, 2000)."], "quench_ps": 13.8, "partly_crystallised": false, "density_g_cm3": 2.135, "optical_permittivity_zz": 2.236, "gap_ev": {"r2scan": 4.644, "hse06": 6.112, "dielectric_dependent_pbe0": 9.199, "dielectric_dependent_pbe0_with_vibrations": 8.716}, "cations": {"P": {"anions_around": 4.0, "median_bond_angstrom": 1.552}, "Sc": {"anions_around": 6.0, "median_bond_angstrom": 2.124}}, "largest_force_left_ev_angstrom": 0.148, "structure_from_learned_potential": {"lattice_angstrom": [[12.521, 0.0, 0.0], [0.0, 12.521, 0.0], [0.0, 0.0, 12.521]], "sites_fractional": [["O", 0.2232, 0.6404, 0.8051], ["O", 0.2357, 0.4481, 0.6758], ["O", 0.0197, 0.5979, 0.5744], ["O", 0.8108, 0.8609, 0.8173], ["P", 0.3098, 0.0839, 0.2717], ["P", 0.6561, 0.1729, 0.3277], ["P", 0.1028, 0.6811, 0.5864], ["P", 0.9183, 0.7643, 0.1062], ["O", 0.9658, 0.6576, 0.0965], ["O", 0.6288, 0.4923, 0.5531], ["O", 0.2822, 0.3171, 0.4625], ["P", 0.6767, 0.5741, 0.6316], ["O", 0.4526, 0.4866, 0.6412], ["O", 0.1036, 0.1487, 0.823], ["O", 0.4438, 0.6778, 0.7654], ["O", 0.5148, 0.3189, 0.5376], ["P", 0.1428, 0.3587, 0.102], ["O", 0.0907, 0.9248, 0.3941], ["O", 0.6385, 0.1209, 0.4488], ["P", 0.8388, 0.2031, 0.589], ["O", 0.2787, 0.9837, 0.3539], ["P", 0.5504, 0.7311, 0.7525], ["O", 0.7845, 0.6086, 0.5919], ["P", 0.177, 0.3496, 0.7041], ["O", 0.178, 0.8579, 0.2244], ["O", 0.0801, 0.3637, 0.7739], ["P", 0.7982, 0.3138, 0.0098], ["O", 0.9115, 0.8679, 0.4879], ["O", 0.7263, 0.26, 0.5735], ["O", 0.1419, 0.1623, 0.4483], ["O", 0.0894, 0.3588, 0.4222], ["O", 0.9408, 0.6616, 0.3495], ["O", 0.2498, 0.7915, 0.3994], ["P", 0.3056, 0.7569, 0.5095], ["O", 0.0579, 0.439, 0.0763], ["O", 0.4096, 0.709, 0.498], ["O", 0.4614, 0.4713, 0.4347], ["O", 0.8428, 0.7928, 0.0088], ["O", 0.2537, 0.0704, 0.719], ["P", 0.372, 0.3568, 0.1202], ["Sc", 0.9151, 0.4988, 0.1377], ["Sc", 0.4329, 0.3114, 0.382], ["O", 0.7594, 0.712, 0.3815], ["O", 0.3778, 0.1558, 0.3394], ["O", 0.7843, 0.0897, 0.5863], ["O", 0.91, 0.2189, 0.4877], ["O", 0.363, 0.2434, 0.0852], ["O", 0.2054, 0.1305, 0.2282], ["Sc", 0.345, 0.5524, 0.7426], ["O", 0.6933, 0.3204, 0.9613], ["Sc", 0.2591, 0.1195, 0.0701], ["P", 0.2248, 0.1495, 0.807], ["O", 0.9578, 0.0534, 0.0714], ["O", 0.3736, 0.4753, 0.8751], ["O", 0.8958, 0.1177, 0.8862], ["O", 0.8498, 0.7785, 0.2089], ["O", 0.6284, 0.6797, 0.845], ["Sc", 0.8822, 0.6987, 0.4953], ["P", 0.0308, 0.9558, 0.0355], ["O", 0.7614, 0.5551, 0.9323], ["O", 0.1339, 0.3374, 0.2312], ["P", 0.8502, 0.8855, 0.922], ["O", 0.2002, 0.8422, 0.8228], ["P", 0.2011, 0.8887, 0.3332], ["O", 0.2853, 0.1299, 0.9078], ["O", 0.6627, 0.0868, 0.2507], ["O", 0.0697, 0.7665, 0.4997], ["Sc", 0.9795, 0.25, 0.8261], ["O", 0.975, 0.9191, 0.9275], ["O", 0.4515, 0.4202, 0.0467], ["O", 0.4946, 0.3101, 0.8736], ["P", 0.0293, 0.8891, 0.4972], ["P", 0.5042, 0.4396, 0.5428], ["O", 0.2854, 0.8492, 0.5854], ["O", 0.8978, 0.3225, 0.9387], ["P", 0.8331, 0.6764, 0.2929], ["O", 0.3605, 0.0363, 0.1713], ["O", 0.8999, 0.0634, 0.3508], ["O", 0.8017, 0.585, 0.2216], ["P", 0.6615, 0.1436, 0.5676], ["P", 0.1746, 0.2696, 0.4796], ["O", 0.1349, 0.2911, 0.6001], ["P", 0.8603, 0.092, 0.996], ["P", 0.4697, 0.414, 0.9174], ["P", 0.1464, 0.7311, 0.8214], ["O", 0.2552, 0.266, 0.7595], ["O", 0.0544, 0.7176, 0.8923], ["O", 0.1426, 0.9855, 0.0298], ["O", 0.6839, 0.5172, 0.7449], ["P", 0.0398, 0.352, 0.3105], ["O", 0.56, 0.846, 0.7469], ["O", 0.7763, 0.2298, 0.3441], ["P", 0.6656, 0.5607, 0.8666], ["O", 0.8066, 0.18, 0.0583], ["O", 0.1401, 0.2526, 0.0481], ["O", 0.222, 0.6589, 0.5547], ["O", 0.7944, 0.9827, 0.9875], ["P", 0.887, 0.1769, 0.3657], ["O", 0.6052, 0.674, 0.6463], ["O", 0.9, 0.2356, 0.6836], ["O", 0.068, 0.949, 0.5932], ["O", 0.9724, 0.4459, 0.2836], ["O", 0.9707, 0.2466, 0.3015], ["O", 0.8238, 0.374, 0.1128], ["O", 0.5826, 0.2663, 0.3232], ["Sc", 0.2005, 0.9276, 0.6903], ["O", 0.0006, 0.8603, 0.1124], ["O", 0.2559, 0.4133, 0.0946], ["O", 0.5658, 0.5024, 0.9103], ["O", 0.3956, 0.3789, 0.2345], ["O", 0.0974, 0.7462, 0.6912], ["O", 0.5838, 0.1156, 0.6479]]}, "structure_after_r2scan": {"lattice_angstrom": [[12.79, -0.28, -0.182], [-0.28, 12.252, 0.239], [-0.182, 0.239, 11.918]], "sites_fractional": [["O", 0.2881, 0.7407, 0.8129], ["O", 0.2352, 0.5063, 0.7019], ["O", 0.9924, 0.6495, 0.6036], ["O", 0.8654, 0.8035, 0.7735], ["P", 0.2903, 0.0851, 0.2778], ["P", 0.6346, 0.1685, 0.3408], ["P", 0.0775, 0.7255, 0.6408], ["P", 0.9215, 0.7393, 0.0868], ["O", 0.9541, 0.6282, 0.0669], ["O", 0.6213, 0.4644, 0.5752], ["O", 0.2673, 0.3465, 0.4437], ["P", 0.6872, 0.5423, 0.6484], ["O", 0.45, 0.5092, 0.645], ["O", 0.1335, 0.1508, 0.7588], ["O", 0.4994, 0.6989, 0.7855], ["O", 0.4722, 0.3192, 0.5632], ["P", 0.1213, 0.356, 0.0793], ["O", 0.0881, 0.8574, 0.3972], ["O", 0.6395, 0.1089, 0.4685], ["P", 0.8489, 0.1809, 0.5994], ["O", 0.2472, 0.9826, 0.3619], ["P", 0.6108, 0.7301, 0.7639], ["O", 0.7936, 0.5583, 0.6008], ["P", 0.1855, 0.395, 0.715], ["O", 0.1917, 0.8334, 0.2205], ["O", 0.097, 0.3809, 0.7947], ["P", 0.7872, 0.2759, 0.9668], ["O", 0.9088, 0.8423, 0.4717], ["O", 0.742, 0.2434, 0.5955], ["O", 0.1662, 0.1766, 0.519], ["O", 0.0708, 0.328, 0.4106], ["O", 0.9266, 0.628, 0.3605], ["O", 0.2678, 0.7856, 0.412], ["P", 0.2817, 0.7888, 0.5446], ["O", 0.0366, 0.4309, 0.0468], ["O", 0.3731, 0.7288, 0.5857], ["O", 0.469, 0.4761, 0.4343], ["O", 0.8506, 0.787, 0.9888], ["O", 0.3058, 0.1145, 0.6929], ["P", 0.3461, 0.369, 0.1237], ["Sc", 0.8831, 0.4685, 0.1006], ["Sc", 0.421, 0.312, 0.391], ["O", 0.7509, 0.686, 0.3633], ["O", 0.3581, 0.1539, 0.3548], ["O", 0.7859, 0.0667, 0.6091], ["O", 0.898, 0.1964, 0.4813], ["O", 0.3421, 0.2541, 0.0883], ["O", 0.192, 0.1357, 0.228], ["Sc", 0.3692, 0.6133, 0.7321], ["O", 0.6855, 0.3083, 0.9218], ["Sc", 0.2458, 0.1211, 0.0624], ["P", 0.2528, 0.1779, 0.7803], ["O", 0.8901, 0.9958, 0.092], ["O", 0.3883, 0.5268, 0.8761], ["O", 0.9638, 0.1059, 0.9244], ["O", 0.863, 0.751, 0.1969], ["O", 0.6792, 0.6651, 0.8619], ["Sc", 0.8585, 0.6808, 0.4976], ["P", 0.083, 0.8839, 0.9988], ["O", 0.7746, 0.5213, 0.9665], ["O", 0.1078, 0.3189, 0.2104], ["P", 0.8773, 0.8606, 0.8773], ["O", 0.1845, 0.9184, 0.7803], ["P", 0.1993, 0.8671, 0.3351], ["O", 0.286, 0.1532, 0.8988], ["O", 0.613, 0.0858, 0.2593], ["O", 0.0559, 0.8474, 0.6089], ["Sc", 0.009, 0.2419, 0.8416], ["O", 0.9996, 0.8932, 0.9004], ["O", 0.4293, 0.4407, 0.0574], ["O", 0.4646, 0.3353, 0.8784], ["P", 0.013, 0.8993, 0.4889], ["P", 0.492, 0.4418, 0.5549], ["O", 0.2618, 0.9024, 0.5764], ["O", 0.8818, 0.3038, 0.8908], ["P", 0.8294, 0.6455, 0.2837], ["O", 0.3405, 0.0377, 0.1774], ["O", 0.855, 0.0362, 0.3497], ["O", 0.796, 0.5552, 0.208], ["P", 0.6701, 0.1258, 0.5934], ["P", 0.171, 0.2961, 0.4917], ["O", 0.1355, 0.3607, 0.5957], ["P", 0.8703, 0.0569, 0.9866], ["P", 0.4588, 0.4415, 0.9257], ["P", 0.1945, 0.8043, 0.8247], ["O", 0.27, 0.3068, 0.7466], ["O", 0.1595, 0.7986, 0.9535], ["O", 0.1364, 0.9863, 0.0302], ["O", 0.6893, 0.4887, 0.7714], ["P", 0.0172, 0.3258, 0.2927], ["O", 0.6507, 0.8415, 0.7469], ["O", 0.7589, 0.2188, 0.3346], ["P", 0.6818, 0.5389, 0.893], ["O", 0.7832, 0.1418, 0.9861], ["O", 0.1246, 0.253, 0.0143], ["O", 0.1823, 0.7066, 0.5829], ["O", 0.8208, 0.9678, 0.892], ["P", 0.8599, 0.1533, 0.3581], ["O", 0.6393, 0.6561, 0.6549], ["O", 0.9292, 0.2078, 0.6851], ["O", 0.035, 0.016, 0.5124], ["O", 0.9506, 0.4185, 0.2644], ["O", 0.9515, 0.2137, 0.2879], ["O", 0.8231, 0.3187, 0.0831], ["O", 0.572, 0.2677, 0.3519], ["Sc", 0.1794, 0.0364, 0.6277], ["O", 0.0217, 0.8197, 0.0945], ["O", 0.2324, 0.4185, 0.0846], ["O", 0.5754, 0.5049, 0.9423], ["O", 0.3658, 0.389, 0.2443], ["O", 0.0974, 0.727, 0.7698], ["O", 0.5942, 0.1019, 0.6781]]}, "run_times": ["r²SCAN and HSE06 on the channel's crystal in our DFT code (8 atoms): 28 s on 16 vCPUs (AMD EPYC).", "melt, quench and vibrations of the glass with PET-MAD, 6 runs (112 atoms): 2,142 to 3,061 s each on 4 vCPUs (AMD EPYC).", "r²SCAN relaxation of the glass in our DFT code, 5 runs (112 atoms): 196 to 743 s each on 16 vCPUs (AMD EPYC, Intel Xeon).", "levels of the glass in our DFT code, once with HSE06 and twice with dielectric-dependent PBE0, 5 runs (112 atoms): 290 to 446 s each on 16 vCPUs (AMD EPYC, Intel Xeon).", "r²SCAN relaxation of the glass in our DFT code, with no result: 1,686 s on 16 vCPUs (Intel Xeon).", "melt and quench of the insulator on the channel with PET-MAD, 10 runs (252 atoms): 598 to 1,652 s each on 16 vCPUs (AMD EPYC, Intel Xeon).", "r²SCAN relaxation of the stack in our DFT code, 10 runs (252 atoms): 284 to 575 s each on 16 vCPUs (AMD EPYC, Intel Xeon)."]}